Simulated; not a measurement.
{"formula": "NiPdGa", "space_group": "Cm", "property": "relaxed structure and formation energy", "method": {"name": "r²SCAN", "program": "dft", "known_error": "On alloys and other crystals with few anions or none in our tests, it missed measured formation enthalpies by 0.05 eV per atom and volumes by 1.5% on average. Its competing phases and elements may have used any of our builds. Put on one zero, their energies agreed within 0.13 meV per atom in nine of ten, but about one magnetic run in fifty ended in another state."}, "notes": ["A learned potential took the relaxation's first steps, and DFT finished it. No distortion of lower symmetry was looked for, except any that an order of spins or orbitals brings, so the crystal may be unstable against one.", "The hull is built from a list of measured and predicted phases of these elements, in the same method. Most of those were relaxed by a learned potential and then loosely by DFT, which in a few left the potential's cell as it was.", "In our tests the cohesive energies of 22 transition metals missed by 0.4 eV per atom on average, and a compound carries its elements' errors in proportion.", "The states at the Fermi level are averaged over about 0.1 eV.", "A label such as Ni1 counts that element's sites, in the structure's order."], "caution": "Some of these results are doubtful; see the notes after them.", "values": {"formation_energy_eV_per_atom": -0.425, "energy_above_hull_meV_per_atom": 63, "cohesive_energy_eV_per_atom": 4.29, "band_gap_eV": 0.0, "states_at_fermi_level_per_eV_per_atom": 0.38, "unenhanced_sommerfeld_coefficient_mJ_per_K2_per_mol_of_atoms": 0.89, "density_g_per_cm3": 9.92, "volume_Å3_per_atom": 13.1, "magnetic_order": "none", "dimensions_of_bonding": 3, "is_polar": true, "nearest_neighbours_Å": {"Ni–Ga": 2.48, "Pd–Ga": 2.48, "Ni–Ni": 2.5}, "neighbours": {"Ni1": "5 Ga (1 at 2.48, 3 at 2.53 and 1 at 2.83 Å), 3 Ni (1 at 2.50 and 2 at 2.64 Å) and 4 Pd (2 at 2.66 and 2 at 2.74 Å) [cuboctahedron]", "Ni2": "3 Ni (1 at 2.50 and 2 at 2.64 Å), 4 Ga (2 at 2.50 and 2 at 2.60 Å) and 5 Pd (2 at 2.59 and 3 at 2.71 Å) [cuboctahedron]", "Pd1": "6 Ga at 2.55 to 2.99 Å, 4 Ni (1 at 2.59, 2 at 2.66 and 1 at 2.71 Å) and 2 Pd at 2.82 Å", "Pd2": "5 Ga at 2.48 to 2.73 Å, 5 Ni (1 at 2.59, 2 at 2.71 and 2 at 2.74 Å) and 2 Pd at 2.82 Å", "Ga1": "5 Ni (2 at 2.50 and 3 at 2.53 Å), 5 Pd at 2.58 to 2.73 Å and 2 Ga at 3.13 Å", "Ga2": "4 Ni (1 at 2.48, 2 at 2.60 and 1 at 2.83 Å), 6 Pd (2 at 2.48, 3 at 2.55 and 1 at 2.99 Å) and 2 Ga at 3.13 Å"}, "lowest_mixture_of_other_formulas": [{"formula": "Ni2Ga", "space_group": "Pmma", "share_of_atoms": 0.5, "formation_energy_eV_per_atom": -0.333, "structure_is_by_analogy": true}, {"formula": "Pd2Ga", "space_group": "Pnma", "share_of_atoms": 0.5, "formation_energy_eV_per_atom": -0.645, "structure_is_from": "the Materials Project"}], "energy_above_that_mixture_meV_per_atom": 63}, "structure": {"cell": {"a": 8.023, "b": 3.8, "c": 5.285, "beta": 102.69}, "sites": [["Ni", "2a", 0, 0, 0], ["Ni", "2a", 0.3178, 0, 0.1577], ["Pd", "2a", 0.3459, 0, 0.6791], ["Pd", "2a", 0.6432, 0, 0.3562], ["Ga", "2a", 0.6775, 0, 0.8825], ["Ga", "2a", 0.9694, 0, 0.4568]], "relaxed_in": "r²SCAN", "before_relaxation": {"source": "a calculated one from the Alexandria database", "space_group": "Cm", "cell": {"a": 8.126, "b": 3.843, "c": 5.357, "beta": 102.71}, "sites": [["Ni", "2a", 0, 0, 0], ["Ni", "2a", 0.3182, 0, 0.1581], ["Pd", "2a", 0.3457, 0, 0.6794], ["Pd", "2a", 0.644, 0, 0.3561], ["Ga", "2a", 0.6777, 0, 0.8823], ["Ga", "2a", 0.9698, 0, 0.4568]]}}, "notes_on_the_results": {"notes": ["The formation energy is relative to ferromagnetic fcc Ni, fcc Pd (ferromagnetic in r²SCAN, unlike the real metal; the moments lower that metal by about 10 meV per Pd atom) and α-Ga.", "Another structure of this formula, one from OQMD in space group Pnma, lies 20 meV per atom below the crystal. That structure has a formation energy of −0.446 eV per atom and 13.1 Å³ per atom, and is listed with 12 atoms in its primitive cell. On its own mesh of k-points, that structure's gap is zero in r²SCAN.", "No lower state came from starting with parallel or opposed spins."]}, "run_times": {"relaxation_and_ground_state": ["The learned potential PET-OMat, first guess at the structure, which DFT may not use (6 atoms): 6 s on 4 vCPUs (AMD EPYC).", "r²SCAN single point, 8 runs (6 atoms): from 15 s (120 k-points, spin-polarised) to 42 s (1,296 k-points) on 4 vCPUs (Intel Xeon), summing to 3.6 min.", "r²SCAN single point, 4 runs (12 atoms, 200 k-points, spin-polarised, light settings): 18 to 29 s each on 16 vCPUs, summing to 97 s.", "r²SCAN relaxation (6 atoms, 480 k-points, 6 steps): 12 s on 16 vCPUs (Intel Xeon).", "r²SCAN single point with band energies (6 atoms, 576 k-points, bands at 814 k-points): 45 s on 16 vCPUs (Intel Xeon).", "Together these used 56 vCPU-minutes."]}}